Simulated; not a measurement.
{"formula": "RbPbNpCl6", "space_group": "P-31c", "property": "magnetic ground state among collinear orders", "method": {"name": "r²SCAN+rVV10", "program": "dft", "known_error": "On compounds of Ce, Yb and the actinides in our tests, it told rightly whether a magnet has a net moment or is an antiferromagnet in 29 of 41, and gave moments to 30 of 43 that have no magnetic order."}, "notes": ["The moments are spins alone, and a site's is that within a sphere whose radius is about 0.4 of its atom's shortest bond.", "The values with spin–orbit coupling rest on a further run, with no atom moved and the spins started along c. All the others leave it out. A small change in an actinide's spin doesn't show that the coupling matters little.", "A partly filled 5f shell has several states in r²SCAN, and a calculation can end in one that is up to 0.1 eV per atom above the lowest, with another gap and another ranking of the magnetic orders.", "The moments on neptunium are the spins alone, without the orbital moment, which opposes the spin and is usually as large or larger. The real moments on neptunium, and their order, may be quite different, or they may vanish.", "r²SCAN puts the filled 5f levels of neptunium too high and the empty ones too low, so the real gap may be much wider than r²SCAN's, as it was by 1.5 to 2 eV in our tests of three dioxides.", "With spin–orbit coupling a gap in r²SCAN+rVV10 is usually too narrow, so it needn't be nearer the real one than the gap without."], "caution": "Some of these results are doubtful; see the notes after them.", "values": {"magnetic_order": "ferromagnetic", "kind_of_order_is_decided_in_this_method": false, "net_moment_μB_per_formula_unit": 4.0, "magnetisation_T": 0.15, "site_moments_μB": {"Np": 3.69}, "with_spin_orbit": {"sizes_of_spin_moments_μB": {"Np": 3.55}, "net_spin_moment_μB_per_formula_unit": 3.87}, "without_it_on_the_same_k_points": {"sizes_of_spin_moments_μB": {"Np": 3.69}, "net_spin_moment_μB_per_formula_unit": 4.0}, "list_of_orders": [{"order": "parallel spins", "energy_meV_per_magnetic_atom": 0}, {"order": "spins opposed in none of the Np–Np pairs at 7.39 Å and half at 7.86 Å", "energy_meV_per_magnetic_atom": 0.0}, {"order": "spins opposed in none of the Np–Np pairs at 7.39 Å and all at 7.86 Å", "energy_meV_per_magnetic_atom": 0.1}, {"order": "spins opposed in 2/3 of the Np–Np pairs at 7.39 Å and 2/3 at 7.86 Å", "energy_meV_per_magnetic_atom": 0.1}]}, "structure": {"cell": {"a": 7.394, "c": 13.201}, "sites": [["Rb", "2b", 0, 0, 0], ["Pb", "2c", "1/3", "2/3", 0.25], ["Np", "2d", "2/3", "1/3", 0.25], ["Cl", "12i", 0.0144, 0.3804, 0.63]], "relaxed_in": "r²SCAN+rVV10", "starting_structure": "a calculated one from the Alexandria database"}, "ground_state": {"method": "r²SCAN+rVV10", "program": "dft", "energy_above_hull_meV_per_atom": 89}, "notes_on_the_results": {"notes": ["By their coarse meshes of k-points, the list's energies can be several meV off.", "The magnetic order is undecided, since the lowest states are too close to rank with confidence. One of them has opposed spins and no net moment, and the values are for another. The spins lie 7.4 Å or more apart and hardly couple, so they would be paramagnetic at all but the lowest temperatures.", "This is the lowest state found from six collinear starts. The list's distances and energies, per Np, are from rougher runs with fewer k-points, on the structure relaxed from parallel spins. The list leaves out further states, from +0.2 up."]}}